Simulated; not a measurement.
{"what": "The least recoil energy that knocks O off a surface, as in sputtering and in the ion step of plasma atomic layer etching", "surface": "bare bixbyite In₂O₃(111)", "kick": "It's given to the O atom, along the outward normal.", "series": "Other records change the material, its ending, the modifier, its coverage, the kicked atoms or the angle.", "method": "Born–Oppenheimer molecular dynamics in plane-wave PAW DFT, with r²SCAN in VASP, a cutoff of 400 eV and no dipole correction. It has Γ alone, Gaussian smearing of 0.08 eV, whose free energy it follows, and the PAW files In_d and O.", "search": "The kicked atoms are given one common velocity, and the rest start still, at 0 K. Velocity Verlet moves them on VASP's forces, with no thermostat and a time step that keeps each move under about 0.1 Å. As bonds stretch, the electrons are solved again from spin-polarised starts, and a lower state is taken. A trial near the threshold then goes back to about where that state became the lower. The energy that it still gains is added to the outward motion of the kicked atoms and their ligands. A trial ends once the leading atom has turned back, or has come clear, with whatever it carries, by 2.5 Å more than the covalent radii's sum and at least 4 Å, or by 0.8 Å less once it's over the whole slab and pulled by under 0.2 eV/Å. One that does neither in 1.6 ps or 700 steps, or that nears the slab's next image, counts as not leaving. One that is clear counts as leaving if it has energy to spare. That is its kinetic energy along the normal, less the binding that remains and the numerical drift of the total energy, of which a hot molecule, or one with atoms that weren't kicked, is charged only its rise's share. The binding comes from the slab and the fragment calculated apart, each neutral and as it stands. Kicks are tried until one that takes it off and one that doesn't lie within 6%. That assumes that a stronger kick never does less, which can fail where the atom runs into others or can take them with it. Where that seemed likely, a weaker kick was tried too.", "limits": "This is one site and one direction, and counts only the first flight. What leaves is taken to be neutral, and the electrons stay in their lowest state that was found. Their total spin is free to change, which a real flight may be too quick for, and would then cost more. There are no vibrations, which would spread the threshold, and no spin–orbit coupling, which would lower it for a heavy open-shell atom. It isn't the ion energy at which sputtering begins, since an ion passes on only part of its energy, and that has to be turned outwards.", "check_against_measurements": "Three thresholds in r²SCAN were checked against electron-beam damage. A threshold's largest part is the energy to free an atom, which was checked by 24 elements' cohesive energies, without zero-point or spin–orbit terms. In r²SCAN those are a mean of 0.36 eV (6%) off, and the differences between elements 0.51 eV (25%), of which 94% have the right sign. The three thresholds meet the marks that were set beforehand, and those differences miss theirs, of 20%. Neither check has a surface of this sort, so it's unchecked.", "slab": "In₄₈O₇₂, over 178 Å². The slab was cut from the bulk crystal, with 3 trilayers, of which the lowest is held. Its back is bare and relaxed. Its lattice is r²SCAN+rVV10's, from our DFT code. Its free atoms were relaxed in r²SCAN in VASP, to a largest force of 0.04 eV/Å.", "the_kicked_atoms": {"about": "In r²SCAN, before the kick. Bonds are judged by distance, up to 1.25 times the covalent radii's sum, but none is counted between a compound's cations, and only one for an H on a non-metal. Bader's charges scatter by about 0.1 e between like atoms.", "kicked_mass_Da": 16.0, "depth_of_the_O_under_the_highest_atom_Å": 0.0, "bonds_to_the_rest_Å": {"O–In": [2.11, 2.16, 2.16]}, "Bader_charges_e": {"the_kicked_O": -1.22, "mean_of_the_atoms_that_hold_it": {"In": 1.9}}, "the_slab's_gap_on_these_k_points_eV": 1.41}, "trials_in_r²SCAN": [{"kick_eV": 6.282, "outcome": "O comes clear, but would fall back", "after_fs": 105, "steps_calculated": 47, "highest_rise_Å": 3.23, "kinetic_energy_along_the_normal_eV": 0.08, "binding_that_remains_eV": 0.14, "spare_eV": -0.1, "gained_by_changes_of_spin_state_eV": 0.25, "drift_of_the_total_energy_%_of_the_kick": 0.6}, {"kick_eV": 6.627, "outcome": "O leaves", "after_fs": 64, "steps_calculated": 35, "highest_rise_Å": 2.95, "kinetic_energy_along_the_normal_eV": 0.54, "binding_that_remains_eV": 0.19, "spare_eV": 0.25, "gained_by_changes_of_spin_state_eV": 0.25, "drift_of_the_total_energy_%_of_the_kick": 1.3}, {"kick_eV": 8.651, "outcome": "O leaves", "after_fs": 41, "steps_calculated": 33, "highest_rise_Å": 2.94, "kinetic_energy_along_the_normal_eV": 2.67, "binding_that_remains_eV": 0.22, "spare_eV": 2.39, "gained_by_changes_of_spin_state_eV": 0.43, "drift_of_the_total_energy_%_of_the_kick": 0.7}], "tests_of_the_method": {"The frozen removal energy in r²SCAN on a shifted 2×2 mesh": {"eV": 6.28, "difference_eV": 0.32, "difference_%": 5.3}}, "structure": {"about": "In Å, with atoms counted from 0.", "cell": [[14.324, 0.0, 0.0], [-7.162, 12.405, 0.0], [0.0, 0.0, 21.9]], "symbols": ["O", "O", "O", "O", "O", "O", "O", "O", "O", "O", "O", "O", "In", "In", "In", "In", "In", "In", "In", "In", "In", "In", "In", "In", "In", "In", "In", "In", "O", "O", "O", "O", "O", "O", "O", "O", "O", "O", "O", "O", "O", "O", "O", "O", "O", "O", "O", "O", "O", "O", "O", "O", "In", "In", "In", "In", "In", "In", "In", "In", "In", "In", "In", "In", "In", "In", "In", "In", "O", "O", "O", "O", "O", "O", "O", "O", "O", "O", "O", "O", "O", "O", "O", "O", "O", "O", "O", "O", "O", "O", "O", "O", "In", "In", "In", "In", "In", "In", "In", "In", "In", "In", "In", "In", "In", "In", "In", "In", "O", "O", "O", "O", "O", "O", "O", "O", "O", "O", "O", "O"], "positions": [[1.769, 9.211, 2.0], [-0.072, 6.263, 2.0], [-1.705, 9.331, 2.0], [3.417, 6.01, 2.369], [-3.668, 6.436, 2.37], [0.243, 12.359, 2.369], [1.933, 3.287, 2.508], [9.039, 9.083, 2.508], [10.505, 0.03, 2.508], [7.343, 6.12, 2.468], [8.788, 2.981, 2.468], [5.347, 3.3, 2.468], [3.259, 8.071, 2.965], [6.966, 1.944, 2.857], [-1.804, 5.543, 2.966], [5.36, 5.396, 2.857], [9.152, 5.06, 2.857], [-1.462, 11.191, 2.966], [7.268, 8.181, 3.105], [-0.003, 8.268, 2.784], [3.6, 2.203, 3.105], [10.611, 2.016, 3.104], [-3.327, 8.433, 3.094], [0.326, 2.225, 3.333], [1.802, 11.065, 3.093], [-5.4, 11.005, 3.333], [5.066, 11.575, 3.333], [1.517, 5.307, 3.093], [6.798, 10.41, 3.373], [12.776, 1.308, 3.37], [1.904, 0.682, 3.372], [5.116, 0.781, 3.595], [5.277, 7.579, 3.595], [11.084, 4.04, 3.595], [-3.326, 10.585, 3.854], [3.665, 9.989, 3.854], [-0.346, 4.232, 3.854], [-1.633, 7.364, 4.07], [0.03, 10.132, 4.069], [1.596, 7.308, 4.069], [8.806, 5.155, 4.974], [7.219, 2.193, 4.974], [5.448, 5.048, 4.974], [10.514, 1.82, 5.247], [3.475, 2.382, 5.247], [7.485, 8.197, 5.248], [1.976, 11.641, 5.391], [1.927, 4.866, 5.392], [-3.916, 8.295, 5.39], [0.304, 1.986, 5.48], [-5.601, 11.14, 5.48], [5.278, 11.677, 5.481], [10.524, 3.994, 5.772], [6.851, 10.215, 5.864], [5.353, 1.286, 5.773], [12.578, 1.355, 5.865], [2.041, 0.827, 5.864], [5.597, 7.117, 5.773], [-0.011, 4.135, 5.996], [7.155, 4.131, 5.997], [3.575, 10.33, 5.996], [-3.587, 10.336, 5.997], [3.785, 4.271, 6.233], [0.298, 10.454, 6.13], [8.965, 6.983, 6.232], [1.738, 6.913, 6.128], [-2.049, 7.437, 6.13], [8.724, 1.143, 6.231], [-0.311, 6.288, 6.523], [-1.568, 9.527, 6.522], [1.865, 8.992, 6.523], [5.175, 9.021, 6.604], [-1.941, 3.404, 6.605], [-3.248, 12.374, 6.602], [3.797, 6.446, 6.753], [10.844, 5.887, 6.753], [6.835, 0.065, 6.755], [5.51, 3.111, 7.029], [7.099, 6.068, 7.029], [8.863, 3.218, 7.028], [1.632, 0.904, 7.922], [7.125, 10.536, 7.922], [12.722, 0.96, 7.923], [-3.842, 10.097, 8.128], [3.502, 10.678, 8.128], [0.333, 4.03, 8.127], [9.202, 7.487, 8.407], [9.043, 0.688, 8.405], [3.233, 4.227, 8.408], [0.357, 10.262, 8.647], [1.545, 6.961, 8.647], [-1.907, 7.584, 8.645], [-3.835, 12.243, 8.91], [-0.326, 6.044, 8.67], [5.356, 9.602, 8.911], [-1.767, 9.663, 8.67], [2.087, 9.1, 8.67], [-1.526, 2.961, 8.91], [7.052, 0.079, 8.897], [14.322, 0.0, 9.228], [10.727, 6.068, 8.897], [3.704, 6.256, 8.896], [11.059, 0.19, 9.036], [7.353, 6.321, 9.144], [1.795, 2.73, 9.036], [8.958, 2.874, 9.143], [5.17, 3.207, 9.144], [8.624, 9.483, 9.036], [6.976, 2.142, 9.546], [5.528, 5.29, 9.546], [8.978, 4.97, 9.545], [-1.932, 4.981, 9.51], [-1.884, 11.585, 9.51], [3.812, 8.242, 9.51], [10.9, 2.254, 9.641], [3.662, 1.835, 9.642], [6.918, 8.313, 9.642], [5.387, 11.458, 10.011], [0.066, 2.008, 10.01], [-5.457, 11.343, 10.009]], "held_atoms": [0, 1, 2, 3, 4, 5, 6, 7, 8, 9, 10, 11, 12, 13, 14, 15, 16, 17, 18, 19, 20, 21, 22, 23, 24, 25, 26, 27, 28, 29, 30, 31, 32, 33, 34, 35, 36, 37, 38, 39], "kicked_atoms": [117], "direction_of_the_kick": [0, 0, 1], "moves_of_over_0.2_Å_by_the_end_of_the_trial_at_6.627_eV": {"O 81": [-0.18, 0.11, 0.18], "O 84": [0.19, 0.03, 0.34], "O 117": [-0.19, 0.24, 2.95]}}, "run_times": ["r²SCAN relaxation in VASP (120 atoms): 1,227 s on 32 vCPUs (AMD EPYC).", "single point in VASP (r²SCAN), 8 runs (119 to 120 atoms): 359 to 944 s each on 32 vCPUs (AMD EPYC, Intel Xeon).", "single points of a free atom or molecule in VASP, in several spin states (r²SCAN) (1 atoms): 37 s on 16 vCPUs (AMD EPYC).", "a leg of a r²SCAN trajectory in VASP, 12 runs (120 atoms): 4,190 to 6,193 s each on 32 vCPUs (AMD EPYC, Intel Xeon).", "single points in VASP (r²SCAN, r²SCAN+rVV10, PBEsol, RPBE), 2 runs (119 to 120 atoms): 337 to 405 s each on 32 vCPUs (AMD EPYC).", "single points of a free atom or molecule in VASP, in several spin states (r²SCAN, r²SCAN+rVV10, PBEsol, RPBE) (1 atoms): 45 s on 16 vCPUs (AMD EPYC).", "r²SCAN single point in VASP, with Bader's charges by critic2 (120 atoms): 187 s on 32 vCPUs (AMD EPYC).", "single points in VASP (r²SCAN, HSE06), 2 runs (119 to 120 atoms): 1,295 to 1,973 s each on 32 vCPUs (AMD EPYC, Intel Xeon).", "single points of a free atom or molecule in VASP, in several spin states (r²SCAN, HSE06) (1 atoms): 55 s on 16 vCPUs (AMD EPYC)."]}